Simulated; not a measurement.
{"formula": "Be3Mn4Si3O12S", "space_group": "P-43n", "property": "the elastic constants, and the bulk, shear and Young's moduli", "method": {"name": "small strains, starting from the crystal as relaxed in PBE+D3", "program": "our DFT code", "run_in": "PBE+D3", "as_run": ["Our DFT code strained the relaxed crystal, in PBE+D3."], "in_general": "The cell is strained slightly along each independent direction, its atoms are relaxed, and the elastic constants are read from the stresses, in the ground state's own method and magnetic order. The moduli are Hill's means for a dense polycrystal at 0 K. They say how a perfect crystal gives at first, and nothing of when it yields or breaks. Our DFT code, VASP or ABINIT gives the forces and stresses, and our own scripts fit the constants to them. Outside our DFT code they also relax the atoms, and they correct VASP's stress for its cutoff."}, "notes": ["Our DFT code strained the relaxed crystal, in PBE+D3."], "caution": "Some of these results are doubtful; see the notes after them.", "structure": {"cell": {"a": 8.241}, "sites": [["Be", "6c", 0.25, 0.5, 0], ["Mn", "8e", 0.1658, 0.1658, 0.1658], ["Si", "6d", 0.25, 0, 0.5], ["O", "24i", 0.0881, 0.3601, 0.6394], ["S", "2a", 0, 0, 0]], "relaxed_in": "PBE+D3", "starting_structure": "a calculated one from the Materials Project"}, "values": {"bulk_modulus_in_GPa": 116, "shear_modulus_in_GPa": 42, "Young's_modulus_in_GPa": 112}, "notes_on_the_results": {"notes": ["Elastic constants in GPa (atoms relaxed under strains of about 1%, averaged over magnetic domains): C₁₁ = 159, C₁₂ = 95.3, C₄₄ = 50.6.", "A polycrystal, by Hill's mean: bulk modulus 116 GPa, shear modulus 41.9 GPa, Young's modulus 112 GPa, Poisson's ratio 0.34."], "on_the_method": {"caveats": ["D3's coefficients change steeply with this crystal's size, which may have given it a false cell, energy, modulus or magnetic order."]}}, "run_times": {"this_calculation": ["Our DFT code, PBE+D3 relaxation in a fixed cell for the elastic constants, 5 runs (46 atoms, 36 k-points, spin-polarised): from 30 s (2 steps) to 2.9 min (5 steps) on 16 vCPUs, summing to 9.1 min."]}}